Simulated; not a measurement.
{"formula": "K2InNpBr6", "space_group": "P2_1/c", "property": "electric field gradients and quadrupole couplings", "method": {"name": "r²SCAN+U (U = 1 eV on Np)", "program": "dft", "known_error": "In our tests on 74 crystals, none a known magnet or with a U, 83 quadrupole couplings lay typically 10% from the measured ones, but small ones can be far off, and in four salts with nearly degenerate d orbitals Fe's Mössbauer splittings were mostly 1.6 to 3 times too large."}, "notes": ["The gradients are for atoms at rest. Vzz is the tensor's principal value of largest size. A coupling is the size of eQVzz/h, for the isotope's tabulated quadrupole moment Q (Stone, IAEA, INDC(NDS)-0833, 2021). A site's number counts its element's sites in the structure's order.", "Spin–orbit coupling is left out, which can move the gradients at and beside In and Np. In our tests it moved some heavy elements' by next to nothing, and Bi's in Bi₂Se₃ by over half.", "The gradients are those of the magnetic state, whose order, uneven filling of the orbitals or slight distortion can give a site a gradient or an asymmetry that the structure's symmetry forbids. Where it makes a site's atoms differ, the largest is given. An NQR line leaves out the hyperfine field of that order, which would split it.", "The remaining notes are on the crystal's structure and ground state.", "The ground state's moments on neptunium are the spins alone, without the orbital moments that spin–orbit coupling brings. The real moments on neptunium, and their order, may be quite different, or they may vanish.", "r²SCAN+U can choose the wrong magnetic order, or give one to a crystal that really has none."], "caution": "Some of these results are doubtful; see the notes after them.", "structure": {"cell": {"a": 7.738, "b": 8.555, "c": 13.351, "beta": 122.49}, "sites": [["K", "4e", 0.2044, 0.0912, 0.7435], ["In", "2a", 0, 0, 0], ["Np", "2d", 0.5, 0, 0.5], ["Br", "4e", 0.1332, 0.174, 0.4376], ["Br", "4e", 0.2639, 0.7105, 0.4227], ["Br", "4e", 0.4102, 0.0641, 0.2627]], "relaxed_in": "r²SCAN+U (U = 1 eV on Np)", "starting_structure": "a calculated one from the Alexandria database"}, "values": {"sites": {"K": {"Vzz_1e21_V_per_m2": 0.91, "asymmetry": 0.97, "isotope": "39K", "quadrupole_coupling_size_MHz": 1.33, "highest_NQR_line_MHz": 0.762}, "In": {"Vzz_1e21_V_per_m2": -1.12, "asymmetry": 0.64, "isotope": "115In", "quadrupole_coupling_size_MHz": 20.9, "highest_NQR_line_MHz": 3.36}, "Np": {"Vzz_1e21_V_per_m2": null}, "Br1": {"Vzz_1e21_V_per_m2": 7.75, "asymmetry": 0.24, "Vzz_axis": "at 17° to its shortest bond (to Np)", "isotope": "79Br", "quadrupole_coupling_size_MHz": 57.8, "highest_NQR_line_MHz": 29.2}, "Br2": {"Vzz_1e21_V_per_m2": 8.93, "asymmetry": 0.25, "Vzz_axis": "towards a neighbouring Np", "isotope": "79Br", "quadrupole_coupling_size_MHz": 66.7, "highest_NQR_line_MHz": 33.7}, "Br3": {"Vzz_1e21_V_per_m2": 7.41, "asymmetry": 0.61, "Vzz_axis": "at 16° to its shortest bond (to Np)", "isotope": "79Br", "quadrupole_coupling_size_MHz": 55.3, "highest_NQR_line_MHz": 29.3}}}, "ground_state": {"method": "r²SCAN+U", "program": "dft", "energy_above_hull_meV_per_atom": 38, "magnetic_order": "ferromagnetic", "kind_of_order_is_decided_in_this_method": false}, "notes_on_the_results": {"notes": ["In 10²¹ V/m², Vzz comes out as −7.99 (asymmetry 0.26) at Np. That isn't given as a value, since the f shell may be partly filled, and this calculation can't be relied on for which of its orbitals are filled.", "By Löwdin's projections, Br1's p orbital along the axis of Vzz holds 1.74 electrons, and the two across it 1.88 each on average; Br2's p orbital along the axis of Vzz holds 1.75 electrons, and the two across it 1.88 each on average; Br3's p orbital along the axis of Vzz holds 1.75 electrons, and the two across it 1.87 each on average. These counts move charge from anions to cations, so they compare only between sites with like neighbours, and to about 0.03 electron. In our tests an imbalance of under 0.2 electron followed the gradient poorly.", "Where the asymmetry is near 1, Vzz's sign and axis say little.", "The remaining notes are on the crystal's structure and ground state.", "The magnetic order is undecided, since the lowest states are too close to rank with confidence. The spins lie 7.7 Å or more apart and hardly couple, so they would be paramagnetic at all but the lowest temperatures.", "The electrons with a U may settle in several states, and this is the lowest that a search found in this cell."]}, "run_times": {"this_property": ["r²SCAN+U single point with electric field gradients (20 atoms, 60 k-points, spin-polarised): 69 s on 16 vCPUs (Intel Xeon).", "r²SCAN+U single point (20 atoms, 60 k-points, spin-polarised): 96 s on 16 vCPUs (Intel Xeon).", "Together these used 44 vCPU-minutes."]}}